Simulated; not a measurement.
{"series": "The step along [001] on WSi₂(110)", "what_changes": "the terraces' width", "about": "These values are gathered from the members' own records, and the series may have further members that aren't given here. A pair of members is compared in the methods that have both. The methods disagree on it if two put it in opposite orders, each by more than any stated margin, and it's otherwise too close to tell if one is within that margin. Signs are counted likewise. A percentage is null where the mean size is within the margin. Agreement between methods doesn't show that they're right.", "quantities": [{"quantity": "the step's energy, in meV/Å", "methods_and_checks": ["Single points in VASP on PBEsol's structures, each stretched to the method's own bulk lattice, at 0 K and with no reconstruction. The slabs are about 18 Å thick, with 0.3 eV of smearing. The method missed our check against 13 measured step energies: r²SCAN+rVV10 was within 20% on Cu, Ag, Pt and Pb, but far off on TiN(111) and Nb(110). Its dipoles were 28% and 76% under two measured ones."], "members": [{"member": "4.5 Å, on (310)", "r²SCAN+rVV10": 174.4, "PBEsol": 174.3, "RPBE": 138.8, "LDA": 178.6}, {"member": "6.8 Å, on (210)", "r²SCAN+rVV10": 148.0, "PBEsol": 148.2, "RPBE": 113.8, "LDA": 152.7}, {"member": "9.1 Å, on (530)", "r²SCAN+rVV10": 143.8, "PBEsol": 143.6, "RPBE": 109.8, "LDA": 147.9}, {"member": "11.3 Å, on (320)", "r²SCAN+rVV10": 139.8, "PBEsol": 141.9, "RPBE": 107.4, "LDA": 146.4}], "agreement": {"margin": 3.0, "all methods": {"on_each_member's_sign": {"agree": 4, "disagree": 0}, "on_each_pair's_order": {"agree": 5, "disagree": 0, "too_close_to_tell": 1}}, "PBEsol against r²SCAN+rVV10": {"on_each_member's_sign": {"agree": 4, "disagree": 0}, "on_each_pair's_order": {"agree": 5, "disagree": 0, "too_close_to_tell": 1}, "mean_difference": 0.5, "mean_absolute_difference_as_percent_of_the_mean_size": 0.4, "mean_absolute_difference_in_changes_between_members_as_percent_of_their_mean_size": 6.7}, "RPBE against r²SCAN+rVV10": {"on_each_member's_sign": {"agree": 4, "disagree": 0}, "on_each_pair's_order": {"agree": 5, "disagree": 0, "too_close_to_tell": 1}, "mean_difference": -34.1, "mean_absolute_difference_as_percent_of_the_mean_size": 22.5, "mean_absolute_difference_in_changes_between_members_as_percent_of_their_mean_size": 9.1}, "LDA against r²SCAN+rVV10": {"on_each_member's_sign": {"agree": 4, "disagree": 0}, "on_each_pair's_order": {"agree": 5, "disagree": 0, "too_close_to_tell": 1}, "mean_difference": 4.9, "mean_absolute_difference_as_percent_of_the_mean_size": 3.2, "mean_absolute_difference_in_changes_between_members_as_percent_of_their_mean_size": 7.4}}}, {"quantity": "the step's dipole, in debye for each period", "methods_and_checks": ["Single points in VASP on PBEsol's structures, each stretched to the method's own bulk lattice, at 0 K and with no reconstruction. The slabs are about 18 Å thick, with 0.3 eV of smearing. The method missed our check against 13 measured step energies: r²SCAN+rVV10 was within 20% on Cu, Ag, Pt and Pb, but far off on TiN(111) and Nb(110). Its dipoles were 28% and 76% under two measured ones."], "members": [{"member": "4.5 Å, on (310)", "r²SCAN+rVV10": -0.492, "PBEsol": -0.362, "RPBE": -0.401, "LDA": -0.351}, {"member": "6.8 Å, on (210)", "r²SCAN+rVV10": -0.681, "PBEsol": -0.489, "RPBE": -0.537, "LDA": -0.474}, {"member": "9.1 Å, on (530)", "r²SCAN+rVV10": -0.676, "PBEsol": -0.481, "RPBE": -0.527, "LDA": -0.467}, {"member": "11.3 Å, on (320)", "r²SCAN+rVV10": -0.571, "PBEsol": -0.396, "RPBE": -0.438, "LDA": -0.387}], "agreement": {"margin": 0.02, "all methods": {"on_each_member's_sign": {"agree": 4, "disagree": 0}, "on_each_pair's_order": {"agree": 5, "disagree": 0, "too_close_to_tell": 1}}, "PBEsol against r²SCAN+rVV10": {"on_each_member's_sign": {"agree": 4, "disagree": 0}, "on_each_pair's_order": {"agree": 5, "disagree": 0, "too_close_to_tell": 1}, "mean_difference": 0.173, "mean_absolute_difference_as_percent_of_the_mean_size": 28.6, "mean_absolute_difference_in_changes_between_members_as_percent_of_their_mean_size": 31.5}, "RPBE against r²SCAN+rVV10": {"on_each_member's_sign": {"agree": 4, "disagree": 0}, "on_each_pair's_order": {"agree": 5, "disagree": 0, "too_close_to_tell": 1}, "mean_difference": 0.129, "mean_absolute_difference_as_percent_of_the_mean_size": 21.4, "mean_absolute_difference_in_changes_between_members_as_percent_of_their_mean_size": 27.5}, "LDA against r²SCAN+rVV10": {"on_each_member's_sign": {"agree": 4, "disagree": 0}, "on_each_pair's_order": {"agree": 5, "disagree": 0, "too_close_to_tell": 1}, "mean_difference": 0.185, "mean_absolute_difference_as_percent_of_the_mean_size": 30.6, "mean_absolute_difference_in_changes_between_members_as_percent_of_their_mean_size": 33.8}}}]}